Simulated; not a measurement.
{"material": "amorphous Ge₃₅Se₃₆Te₂₉", "nominal_atomic_percent": {"Ge": 35.0, "Se": 36.0, "Te": 29.0}, "how_its_cells_were_made": "A learned potential (a NEP) cooled 6 melts of about 100 atoms (starting temperature 1200 K) at 0.7 K/ps, under 0.3 GPa, and another, PET-MAD, annealed them. VASP, in r²SCAN+rVV10 without spin, then relaxed each glass's atoms and volume at 0 K. The melts were cooled under a load, which was chosen to bring six trial glasses near their measured densities. So fast a quench leaves more disorder than a real glass has, and the composition may really crystallise or unmix.", "cell": "Number 6 of 6. One cell's values scatter about the glass's.", "atoms_in_the_cell": {"Ge": 35, "Se": 36, "Te": 29}, "structure": {"method": "A learned potential's quench, last relaxed in r²SCAN+rVV10 by our DFT code.", "cubic_cell_side_angstrom": 14.532, "positions_angstrom": {"Ge": [[2.46, 10.6, 12.7], [7.35, 6.56, 12.27], [5.82, 11.91, 3.6], [10.41, 12.62, 8.91], [4.85, 2.11, 1.48], [1.69, 10.61, 3.98], [4.81, 9.6, 6.42], [2.2, 13.81, 10.95], [11.96, 0.3, 1.03], [1.21, 2.52, 1.82], [12.48, 4.29, 6.45], [2.55, 3.74, 4.77], [10.36, 5.4, 4.17], [9.31, 12.44, 2.51], [1.35, 10.1, 9.96], [5.19, 14.15, 13.24], [7.93, 12.57, 6.27], [1.64, 2.48, 8.95], [6.24, 5.55, 1.44], [12.98, 4.48, 2.63], [12.03, 11.77, 13.79], [13.62, 4.91, 11.21], [5.04, 1.21, 9.9], [2.92, 7.75, 5.96], [0.77, 2.03, 5.23], [9.37, 4.78, 9.73], [4.04, 9.16, 2.04], [0.75, 10.33, 7.46], [8.52, 12.63, 13.67], [3.91, 7.17, 13.4], [6.47, 7.42, 9.0], [10.33, 2.52, 9.95], [11.24, 14.15, 7.13], [13.35, 11.08, 6.05], [8.62, 1.01, 10.96]], "Se": [[1.71, 7.35, 12.5], [9.97, 4.16, 6.16], [1.45, 4.68, 2.9], [7.75, 11.44, 1.04], [3.28, 5.33, 6.35], [12.54, 6.24, 4.61], [8.27, 11.72, 8.45], [12.79, 13.37, 5.54], [5.16, 1.75, 12.23], [2.18, 8.24, 3.61], [11.6, 12.28, 1.66], [2.91, 2.42, 0.18], [1.03, 0.83, 7.28], [4.0, 13.65, 9.43], [3.96, 6.35, 1.16], [1.31, 0.67, 3.31], [5.58, 12.49, 6.08], [0.5, 12.43, 10.21], [0.72, 7.97, 6.88], [6.94, 8.52, 6.98], [10.02, 10.99, 12.78], [4.1, 7.65, 9.41], [7.74, 8.39, 10.78], [2.95, 13.15, 13.19], [5.72, 9.42, 3.92], [6.64, 3.38, 0.52], [10.48, 13.87, 10.85], [13.05, 2.49, 4.64], [10.57, 3.9, 2.35], [13.86, 10.66, 3.75], [6.72, 12.69, 12.11], [5.64, 14.39, 1.04], [13.81, 2.75, 0.5], [3.96, 2.99, 8.76], [2.38, 11.46, 6.05], [9.13, 5.0, 12.13]], "Te": [[1.09, 1.56, 11.29], [7.25, 1.16, 8.64], [13.43, 6.83, 0.86], [6.61, 5.55, 4.01], [6.96, 4.87, 8.71], [7.68, 7.47, 0.22], [9.18, 10.97, 4.61], [9.03, 0.42, 5.86], [8.98, 0.47, 2.84], [1.02, 10.54, 0.41], [12.01, 3.02, 11.96], [13.46, 9.68, 13.36], [11.99, 10.59, 9.38], [10.69, 6.86, 14.49], [4.77, 2.4, 4.07], [0.64, 5.1, 13.44], [11.33, 8.55, 2.03], [0.59, 4.86, 9.06], [3.25, 12.04, 2.44], [12.43, 7.23, 10.83], [13.29, 13.97, 13.42], [11.5, 9.48, 6.93], [4.11, 10.21, 9.24], [9.33, 0.51, 14.41], [8.72, 7.36, 3.73], [4.88, 9.6, 13.35], [11.05, 6.43, 8.59], [5.07, 5.39, 11.92], [12.21, 1.76, 8.26]]}}, "density": {"method": "The volume that VASP's r²SCAN+rVV10 gave after the learned potential's quench.", "known_error": "It was about 4% under the measured density in 32 chalcogenide glasses and films.", "g_per_cm3": 4.92}, "thermal_conductivity": {"method": "Calculated by the harmonic theory of Allen and Feldman, in r²SCAN+rVV10 without spin, by our plane-wave PAW DFT code. That relaxed the cell's atoms again at its volume, to 0.003 eV/Å, and found its force constants by perturbation theory, at 300 eV and Γ. They were interpolated to 4×4×4 wavevectors. The long-ranged forces of the Born charges are left out in this cell, where the filled and empty levels at that k-point, which may be a defect's, lie within 0.5 eV, and the levels there are smeared by 0.05 eV. A mode's diffusivity sums its couplings to the others by the heat flux, and we gave that sum's delta function a Gaussian's standard deviation of 0.35 meV, which is four spacings of the lower half of the modes. The modes have Bose–Einstein statistics, and the structure is frozen at every temperature. Anharmonicity, the long free paths of sound waves, any electrons' heat and a film's interfaces are left out.", "known_error": "It usually reads low, and it failed its check on changes. For about 35 chalcogenide glasses and films at room temperature, it gave a median of about 0.75 of the measured value, and 0.6 to 1.15 for eight in ten. Most bulk selenides read about 0.7, as did Ge₂Sb₂Te₅, the best-measured film, while one laboratory's films and two Te-rich glasses mostly read high. It followed the changes among bulk Ge–Ga–Se glasses, but among like tellurides it did worse than assuming none. Other temperatures are unchecked, and many such glasses soften or crystallise below 600 K.", "at_300_k_w_per_m_k": 0.148, "along_x_y_and_z_at_300_k_w_per_m_k": [0.169, 0.126, 0.149], "by_temperature_w_per_m_k": {"100 K": 0.137, "150 K": 0.143, "200 K": 0.146, "250 K": 0.147, "300 K": 0.148, "400 K": 0.149, "500 K": 0.149, "600 K": 0.149}}, "run_times": ["r²SCAN+rVV10 relaxation, perturbation theory and Allen–Feldman sums in our DFT code (100 atoms): 946 s on 16 vCPUs (AMD EPYC)."]}